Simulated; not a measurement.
{"formula": "Na2SiO3", "space_group": "Cmc2_1", "property": "large polarons", "method": {"name": "r²SCAN, by Fröhlich's model and Feynman's solution of it, from the band masses, the Born charges and the vibrations at Γ", "program": "dft", "known_error": "In our tests on six simple semiconductors and halides, the electrons' coupling lay within 20% of the value that follows from measurements in five (listed by Devreese, arXiv:cond-mat/0004497) and was half of it in CuCl (whose measured phonon we took from memory), and holes, edges of d or f bands and compounds of Pb, Bi or Po weren't tested."}, "notes": ["Masses are in electron masses, at the polar phonons' energy from each band edge, and α is the Fröhlich coupling. The model leaves out short-range forces, which can trap a carrier whatever its α.", "Here k is in the reciprocal vectors of the cell that is given.", "The remaining notes are on the crystal's structure and ground state.", "The gap in r²SCAN is typically 20 to 30% too narrow, by our tests."], "caution": "Some of these results are doubtful; see the notes after them.", "values": {"electron_frohlich_coupling": 2.43, "electron_polaron_binding_meV": 163, "electron_polaron_mass_m_e": 0.77, "hole_frohlich_coupling": null, "hole_polaron_binding_meV": null, "hole_polaron_mass_m_e": null, "mean_longitudinal_polar_phonon_meV": 65}, "structure": {"cell": {"a": 10.514, "b": 6.064, "c": 4.795}, "sites": [["Na", "8b", 0.1654, 0.1616, 0], ["Si", "4a", 0, 0.3418, 0.4611], ["O", "4a", 0, 0.4138, 0.1223], ["O", "8b", 0.1299, 0.2116, 0.5179]], "relaxed_in": "r²SCAN", "starting_structure": "a measured one from the Crystallography Open Database"}, "ground_state": {"method": "r²SCAN", "program": "dft", "energy_above_hull_meV_per_atom": 0, "magnetic_order": "none"}, "notes_on_the_results": {"notes": ["ε∞ is 2.33 and ε₀ is 5.16, and 1/ε∞ − 1/ε₀, as a mean over directions, is 0.234. The longitudinal polar modes that screen most lie between 35 and 133 meV. One mean stands for them only roughly.", "Electrons, at Γ: the conductivity mass is 0.48, and α uses ⟨√m⟩² = 0.48. Summed over the polar modes, α is 2.43, and with a mean phonon of 65 meV the length √(ħ/2mω) is 11.1 Å. The polaron is bound by 163 meV, and its mass is 0.77.", "Holes, at the zone-boundary point k = (0, 0, 0.5): the conductivity mass is 3.7, and α uses ⟨√m⟩² = 3.9, over 2 bands. Summed over the polar modes, α is 6.90, and with a mean phonon of 65 meV the length √(ħ/2mω) is 3.9 Å. The polaron is bound by 517 meV, and its mass is 60. The bands' mixing, which is left out, would make the polaron heavier. By direction and band, the masses run from about 2.0 to 9.6 or more, so one mass stands for them only roughly. The polaron's binding and mass are unsure, since so strongly coupled a carrier may well trap itself and hop, which a large polaron's model doesn't describe. None of these numbers for the holes counts as a value, since in r²SCAN another valley at a point near k = (0, 0.63, 0), or a flat stretch of the band, lies within 0.05 eV of their edge, and the model leaves that out."]}, "run_times": {"this_property": ["r²SCAN DFPT Γ-point phonons, permittivity and Born charges with their ground state (12 atoms, 72 k-points, further k-points of its own for the field's response): 60 s on 4 vCPUs (AMD EPYC).", "r²SCAN single point with band energies, 5 runs (12 atoms, 72 k-points): from 7 s (bands at 11 k-points) to 12 s (bands at 56 k-points) on 4 vCPUs (AMD EPYC), summing to 50 s.", "Together these used 7.3 vCPU-minutes."]}}